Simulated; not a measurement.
{"formula": "Zn3InGa2", "space_group": "C2/m", "property": "relaxed structure and formation energy", "method": {"name": "r²SCAN", "program": "dft", "known_error": "On alloys and other crystals with few anions or none in our tests, it missed measured formation enthalpies by 0.05 eV per atom and volumes by 1.5% on average. Its competing phases and elements may have used any of our builds. Put on one zero, their energies agreed within 0.13 meV per atom in nine of ten, but about one magnetic run in fifty ended in another state."}, "notes": ["A learned potential took the relaxation's first steps, and DFT finished it. No distortion of lower symmetry was looked for, except any that an order of spins or orbitals brings, so the crystal may be unstable against one.", "The hull is built from a list of measured and predicted phases of these elements, in the same method. Most of those were relaxed by a learned potential and then loosely by DFT, which in a few left the potential's cell as it was.", "The states at the Fermi level are averaged over about 0.1 eV.", "A label such as Zn1 counts that element's sites, in the structure's order.", "The formation energy is relative to hcp Zn, tetragonal In and α-Ga.", "Our list of phases has no other structure of this formula, so none was compared."], "structure": {"cell": {"a": 14.935, "b": 4.081, "c": 8.193, "beta": 119.17}, "sites": [["Zn", "4i", 0.0194, 0, 0.3665], ["Zn", "4i", 0.3113, 0, 0.0773], ["Zn", "4i", 0.3203, 0, 0.539], ["In", "4i", 0.1435, 0, 0.1573], ["Ga", "4i", 0.1795, 0, 0.6929], ["Ga", "4i", 0.4967, 0, 0.1557]], "relaxed_in": "r²SCAN", "before_relaxation": {"source": "a calculated one from the Alexandria database", "space_group": "C2/m", "cell": {"a": 15.35, "b": 4.099, "c": 8.316, "beta": 118.76}, "sites": [["Zn", "4i", 0.0173, 0, 0.3642], ["Zn", "4i", 0.3128, 0, 0.0843], ["Zn", "4i", 0.3192, 0, 0.5414], ["In", "4i", 0.1413, 0, 0.1486], ["Ga", "4i", 0.1806, 0, 0.6886], ["Ga", "4i", 0.4966, 0, 0.1561]]}}, "values": {"formation_energy_eV_per_atom": 0.098, "energy_above_hull_meV_per_atom": 101, "cohesive_energy_eV_per_atom": 1.98, "band_gap_eV": 0.0, "states_at_fermi_level_per_eV_per_atom": 0.32, "unenhanced_sommerfeld_coefficient_mJ_per_K2_per_mol_of_atoms": 0.75, "density_g_per_cm3": 6.86, "volume_Å3_per_atom": 18.17, "magnetic_order": "none", "dimensions_of_bonding": 3, "is_polar": false, "nearest_neighbours_Å": {"Zn–Ga": 2.52, "Zn–Zn": 2.52, "Zn–In": 2.88}, "neighbours": {"Zn1": "3 Zn (1 at 2.52 and 2 at 2.95 Å), 4 Ga (1 at 2.58, 2 at 2.59 and 1 at 2.77 Å) and 1 In at 3.08 Å", "Zn2": "4 Ga (1 at 2.52, 2 at 2.73 and 1 at 2.78 Å), 2 Zn at 2.62 Å and 3 In (1 at 2.88 and 2 at 3.09 Å)", "Zn3": "4 Ga (1 at 2.66, 2 at 2.79 and 1 at 2.93 Å), 4 Zn (2 at 2.77 and 2 at 2.95 Å) and 3 In (1 at 2.95 and 2 at 3.06 Å)", "In": "7 Zn at 2.88 to 3.09 Å and 6 Ga (2 at 2.99, 2 at 3.08 and 2 at 3.14 Å)", "Ga1": "8 Zn at 2.58 to 2.93 Å and 2 In at 3.08 Å", "Ga2": "4 Zn (1 at 2.52, 2 at 2.59 and 1 at 2.66 Å), 1 Ga at 2.60 Å and 4 In (2 at 2.99 and 2 at 3.14 Å)"}, "shortest_distances_of_other_pairs_Å": {"In–In": 3.77}, "lowest_mixture_of_other_formulas": [{"formula": "Zn", "share_of_atoms": 0.417}, {"formula": "Ga", "share_of_atoms": 0.333}, {"formula": "ZnIn2", "space_group": "Fm-3m", "share_of_atoms": 0.25, "formation_energy_eV_per_atom": -0.011, "structure_is_from": "Alexandria"}], "energy_above_that_mixture_meV_per_atom": 101}, "notes_on_the_results": {"notes": ["No lower state came from starting with parallel spins."]}, "run_times": {"relaxation_and_ground_state": ["The learned potential PET-MAD, first guess at the structure, which DFT may not use (12 atoms): 12 s on 4 vCPUs (Intel Xeon).", "r²SCAN single point, 2 runs (12 atoms): 9 s (144 k-points, light settings) and 16 s (48 k-points, spin-polarised) on 4 vCPUs (AMD EPYC).", "r²SCAN single point, 3 runs (12 atoms): from 9 s (144 k-points, spin-polarised, light settings) to 12 s (432 k-points) on 16 vCPUs (AMD EPYC), summing to 32 s.", "r²SCAN relaxation, 2 runs (12 atoms): 15 s (189 k-points, 6 steps) and 21 s (432 k-points, 5 steps) on 16 vCPUs (AMD EPYC).", "r²SCAN single point with band energies (12 atoms, 225 k-points, bands at 301 k-points): 17 s on 16 vCPUs (AMD EPYC).", "Together these used 25 vCPU-minutes."]}}